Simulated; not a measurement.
{"formula": "Rh6SiB3", "space_group": "P2_1/m", "property": "plasma frequency and Fermi velocity", "method": {"name": "r²SCAN", "program": "The DFT code and BoltzTraP2 26.3.1", "known_error": "In our tests on 28 metals, its plasma frequencies missed the measured ones by 13% in the median and were mostly too high, most of all in the magnets Fe and FeSn, at 1.7 and 2.6 times the measured."}, "notes": ["BoltzTraP2 interpolated the bands from 1743 irreducible k-points. The sums over the Fermi surface are at 300 K, without spin–orbit coupling. The plasma frequency is Drude's, unscreened. All electrons are taken to have one mean free path λ, which isn't calculated. Correlations that make electrons heavier are left out."], "values": {"plasma_frequency_eV": 2.6, "rms_fermi_velocity_1e5_m_per_s": 2.28, "resistivity_times_mean_free_path_1e-16_ohm_m2": 18.5, "lowest_plasma_frequency_eV": 1.95, "highest_plasma_frequency_eV": 3.27, "resistivity_times_mean_free_path_along_best_axis_1e-16_ohm_m2": 11.8, "resistivity_times_mean_free_path_along_worst_axis_1e-16_ohm_m2": 32.4}, "structure": {"cell": {"a": 8.865, "b": 3.388, "c": 8.418, "beta": 109.65}, "sites": [["Rh", "2e", 0.0594, 0.25, 0.3935], ["Rh", "2e", 0.217, 0.25, 0.779], ["Rh", "2e", 0.4081, 0.25, 0.5718], ["Rh", "2e", 0.4374, 0.25, 0.0964], ["Rh", "2e", 0.7315, 0.25, 0.7275], ["Rh", "2e", 0.9099, 0.25, 0.0509], ["Si", "2e", 0.7835, 0.25, 0.4276], ["B", "2e", 0.4145, 0.25, 0.3298], ["B", "2e", 0.6685, 0.25, 0.0536], ["B", "2e", 0.9846, 0.25, 0.815]], "relaxed_in": "r²SCAN", "starting_structure": "a calculated one from the Alexandria database"}, "ground_state": {"method": "r²SCAN", "program": "dft", "energy_above_hull_meV_per_atom": 62, "magnetic_order": "none"}, "notes_on_the_results": {"notes": ["The plasma frequency is 3.27 eV along b, 2.41 at 4° from c and 1.95 at 4° from the normal to the bc plane, with a root mean square of 2.60. On their own k-mesh, these sums have 0.59 states per eV and atom at the Fermi level.", "The resistivity times λ is 11.8 × 10⁻¹⁶ Ω m² along b, 21.3 at 7° from c and 32.4 at 7° from the normal to the bc plane, with a harmonic mean of 18.5."]}, "run_times": {"this_property": ["r²SCAN single point with band energies, 9 runs (20 atoms, 192 k-points): from 31 s (bands at 248 k-points) to 67 s (bands at 320 k-points) on 16 vCPUs (Intel Xeon), summing to 7.5 min.", "BoltzTraP2, band interpolation and Boltzmann transport, 4 runs (20 atoms, 8 bands): from 3 s (96 irreducible k-points) to 19 s (1,743 irreducible k-points) on 4 vCPUs (AMD EPYC), summing to 31 s.", "Together these used 2.0 vCPU-hours."]}}